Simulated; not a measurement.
{"formula": "CsEuFeO3", "space_group": "Cmcm", "property": "relaxed structure and formation energy", "method": {"name": "r²SCAN+U (U = 2.5 eV on Fe)", "program": "dft", "known_error": "On oxides and halides with a U in our tests, it missed measured formation enthalpies by 0.03 eV per atom and volumes by 1% on average. Its competing phases and elements may have used any of our builds. Put on one zero, their energies agreed within 0.13 meV per atom in nine of ten, but about one magnetic run in fifty ended in another state."}, "notes": ["DFT took every step of the relaxation. No distortion of lower symmetry was looked for, except any that an order of spins or orbitals brings, so the crystal may be unstable against one.", "The hull is built from a list of measured and predicted phases of these elements, in the same method. Most of those were relaxed by a learned potential and then loosely by DFT, which in a few left the potential's cell as it was.", "The energies of the metals with a U, and of O₂, F₂ and Cl₂, each have a shift that is fitted to measured formation enthalpies.", "The states at the Fermi level are averaged over about 0.1 eV.", "A label such as O1 counts that element's sites, in the structure's order.", "The formation energy is relative to bcc Cs, distorted bcc Eu (antiferromagnetic in r²SCAN), Fe's fitted energy and O₂'s fitted energy.", "r²SCAN can make the volume of a compound of divalent Eu 5% too small.", "r²SCAN+U can choose the wrong magnetic order, or give one to a crystal that really has none."], "caution": "Some of these results are doubtful; see the notes after them.", "structure": {"cell": {"a": 3.611, "b": 13.339, "c": 9.825}, "sites": [["Cs", "4c", 0, 0.2591, 0.25], ["Eu", "4a", 0, 0, 0], ["Fe", "4c", 0, 0.5299, 0.25], ["O", "4c", 0, 0.9614, 0.25], ["O", "8f", 0, 0.3987, 0.5854]], "relaxed_in": "r²SCAN+U (U = 2.5 eV on Fe)", "before_relaxation": {"source": "a calculated one from the Open Quantum Materials Database", "space_group": "Cmcm", "cell": {"a": 3.598, "b": 13.13, "c": 9.784}, "sites": [["Cs", "4c", 0, 0.262, 0.25], ["Eu", "4a", 0, 0, 0], ["Fe", "4c", 0, 0.5346, 0.25], ["O", "4c", 0, 0.9637, 0.25], ["O", "8f", 0, 0.3955, 0.588]]}}, "values": {"formation_energy_eV_per_atom": -2.15, "energy_above_hull_meV_per_atom": 116, "band_gap_eV": 0.0, "states_at_fermi_level_per_eV_per_atom": 0.42, "unenhanced_sommerfeld_coefficient_mJ_per_K2_per_mol_of_atoms": 0.98, "density_g_per_cm3": 5.46, "volume_Å3_per_atom": 19.72, "magnetic_order": "ferrimagnetic", "kind_of_order_is_decided_in_this_method": false, "net_moment_μB_per_formula_unit": 2.0, "dimensions_of_bonding": 3, "is_polar": false, "nearest_neighbours_Å": {"Fe–O": 1.88, "Eu–O": 2.41, "Cs–O": 3.21}, "neighbours": {"Cs": "8 O (4 at 3.21, 2 at 3.25 and 2 at 3.79 Å), 3 Fe (2 at 3.55 and 1 at 3.61 Å) and 2 Cs at 3.61 Å [1 more O at 3.97 Å]", "Eu": "6 O (4 at 2.41 and 2 at 2.51 Å) [EuO₆ octahedron, angles 77 to 103°]", "Fe": "4 O (2 at 1.88 and 2 at 2.02 Å) [FeO₄ tetrahedron, angles 103 to 126°]", "O1": "2 Fe at 2.02 Å (126° apart), 2 Eu at 2.51 Å and 2 Cs at 3.25 Å", "O2": "1 Fe at 1.88 Å, 2 Eu at 2.41 Å and 3 Cs (2 at 3.21 and 1 at 3.79 Å)"}, "shortest_distances_of_other_pairs_Å": {"Eu–Fe": 3.07, "Eu–Eu": 3.61, "Fe–Fe": 3.61}, "lowest_mixture_of_other_formulas": [{"formula": "Eu3O4", "space_group": "Pnma", "share_of_atoms": 0.389, "formation_energy_eV_per_atom": -3.26, "structure_is_from": "the Materials Project"}, {"formula": "Cs2Fe2O3", "space_group": "Pnma", "share_of_atoms": 0.389, "formation_energy_eV_per_atom": -1.55, "structure_is_by_analogy": true}, {"formula": "CsFeO2", "space_group": "Pbca", "share_of_atoms": 0.222, "formation_energy_eV_per_atom": -1.78, "structure_is_from": "the Materials Project"}], "energy_above_that_mixture_meV_per_atom": 116, "lower_form_from_a_second_start": {"space_group": "Cmcm", "cell": {"a": 3.687, "b": 13.131, "c": 9.555}, "sites": [["Cs", "4c", 0, 0.2802, 0.25], ["Eu", "4a", 0, 0, 0], ["Fe", "4c", 0, 0.5579, 0.25], ["O", "4c", 0, 0.9837, 0.25], ["O", "8f", 0, 0.3967, 0.5598]]}}, "notes_on_the_results": {"notes": ["Through its 6 O, Eu shares edges with 2 Eu and 4 Fe, and corners with 2 Eu (Eu–O–Eu 156°). Through its 4 O, Fe shares edges with 4 Eu, and corners with 2 Fe (Fe–O–Fe 126°). That count leaves out Cs.", "Started from a learned potential's guess instead, DFT relaxes the crystal into another form, with space group Cmcm and 19.27 Å³ per atom, which is 16 meV per atom lower. That form is ferrimagnetic, with moments of up to 6.11 μB within atomic spheres.", "Neighbours in that form: Cs has 8 O (2 at 3.25, 2 at 3.33 and 4 at 3.48 Å) and 2 Fe at 3.45 Å [1 more O at 3.89 Å]. Eu has 6 O (4 at 2.36 and 2 at 2.40 Å) [EuO₆ octahedron, angles 77 to 103°]. Fe has 4 O (2 at 1.91 and 2 at 2.08 Å) [FeO₄, with angles of 98, 124 and 144°]. O1 has 2 Fe at 2.08 Å (124° apart), 2 Eu at 2.40 Å and 2 Cs at 3.25 Å. O2 has 1 Fe at 1.91 Å, 2 Eu at 2.36 Å and 3 Cs (1 at 3.33 and 2 at 3.48 Å). The shortest Eu–Fe distance is 3.11 Å, Cs–Cs 3.69 Å, Eu–Eu 3.69 Å and Fe–Fe 3.69 Å.", "The other values and the later notes are of the crystal, and not of that form.", "Another structure of this formula, one from OQMD in space group Cmcm too, with much the same sites but 2% smaller in volume, lies 16 meV per atom below the crystal. That structure has a formation energy of −2.166 eV per atom and 19.3 Å³ per atom, and is listed with 12 atoms in its primitive cell. On its own mesh of k-points, that structure's gap is 0.1 eV in r²SCAN+U (a full calculation may find another magnetic order, and a gap that differs by about 1 eV).", "The magnetic order is undecided, since the lowest states are too close to rank with confidence.", "Occupations of the d shells' natural orbitals, out of 1 for each spin, with U = 2.5 eV on Fe: Fe, majority 1.00, 0.99 × 3, 0.98 and minority 0.44, 0.22, 0.20, 0.14, 0.11.", "The electrons with a U may settle in several states, and this is the lowest that a search found in this cell.", "It has no gap, as the valence and conduction bands overlap, by at least 0.21 eV. r²SCAN puts europium's filled 4f states too high, which often closes a gap, and then makes its magnetic order unreliable. In that functional the crystal's electrons nearly fill whole bands, so the real one may well be a semiconductor."]}, "run_times": {"relaxation_and_ground_state": ["The learned potential PET-OMat, first guess at the structure, which DFT may not use (12 atoms): 13 s on 4 vCPUs (AMD EPYC).", "r²SCAN+U single point, 2 runs (12 atoms, spin-polarised): 84 s (48 k-points) and 3.2 min (120 k-points, light settings) on 4 vCPUs (Intel Xeon).", "r²SCAN+U single point (12 atoms, 432 k-points, spin-polarised): 2.0 min on 16 vCPUs (Intel Xeon).", "r²SCAN+U search for the lowest filling of the orbitals, 4 runs (12 atoms, 12 k-points, spin-polarised, light settings): 27 s to 4.6 min each on 4 vCPUs (Intel Xeon), summing to 8.4 min.", "r²SCAN+U single point, 17 runs (12 atoms, spin-polarised): from 13 s (24 k-points, light settings) to 49 s (120 k-points, light settings) on 4 vCPUs (Intel Xeon), summing to 8.4 min.", "r²SCAN+U single point, 21 runs (spin-polarised): from 9 s (24 atoms, 60 k-points, light settings) to 67 s (12 atoms, 120 k-points, light settings) on 16 vCPUs, summing to 12 min.", "r²SCAN+U relaxation, 7 runs (spin-polarised): from 28 s (12 atoms, 96 k-points, 6 steps) to 2.0 min (24 atoms, 216 k-points, 4 steps) on 16 vCPUs (Intel Xeon), summing to 6.2 min.", "r²SCAN+U relaxation, 3 runs (12 atoms, spin-polarised): from 1.9 min (160 k-points, 4 steps) to 13 min (160 k-points, 12 steps) on 16 vCPUs (Intel Xeon), summing to 16 min.", "r²SCAN+U single point with band energies, 2 runs (12 atoms, 432 k-points, spin-polarised): 36 s (bands at 29 k-points) and 74 s (bands at 168 k-points) on 16 vCPUs (Intel Xeon).", "Together these used 12 vCPU-hours."]}}